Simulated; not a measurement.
{"formula": "Ca2Ir3CuSi4", "space_group": "P-4m2", "property": "plasma frequency and Fermi velocity", "method": {"name": "r²SCAN", "program": "The DFT code and BoltzTraP2 26.3.1", "known_error": "In our tests on 28 metals, its plasma frequencies missed the measured ones by 13% in the median and were mostly too high, most of all in the magnets Fe and FeSn, at 1.7 and 2.6 times the measured."}, "notes": ["BoltzTraP2 interpolated the bands from 312 irreducible k-points. The sums over the Fermi surface are at 300 K, without spin–orbit coupling. The plasma frequency is Drude's, unscreened. All electrons are taken to have one mean free path λ, which isn't calculated. Correlations that make electrons heavier are left out."], "structure": {"cell": {"a": 4.092, "c": 9.951}, "sites": [["Ca", "2g", 0, 0.5, 0.2508], ["Ir", "1a", 0, 0, 0], ["Ir", "2g", 0, 0.5, 0.6287], ["Cu", "1b", 0.5, 0.5, 0], ["Si", "1c", 0.5, 0.5, 0.5], ["Si", "1d", 0, 0, 0.5], ["Si", "2g", 0, 0.5, 0.8719]], "relaxed_in": "r²SCAN", "starting_structure": "a calculated one from the Alexandria database"}, "values": {"plasma_frequency_eV": 4.25, "rms_fermi_velocity_1e5_m_per_s": 4.65, "resistivity_times_mean_free_path_1e-16_ohm_m2": 13.6, "lowest_plasma_frequency_eV": 2.73, "highest_plasma_frequency_eV": 4.83, "resistivity_times_mean_free_path_along_best_axis_1e-16_ohm_m2": 10.9, "resistivity_times_mean_free_path_along_worst_axis_1e-16_ohm_m2": 26.6}, "ground_state": {"method": "r²SCAN", "program": "dft", "energy_above_hull_meV_per_atom": 87, "magnetic_order": "none"}, "notes_on_the_results": {"notes": ["The plasma frequency is 4.83 eV in the ab plane and 2.73 along c, with a root mean square of 4.25. On their own k-mesh, these sums have 0.53 states per eV and atom at the Fermi level.", "The resistivity times λ is 10.9 × 10⁻¹⁶ Ω m² in the ab plane and 26.6 along c, with a harmonic mean of 13.6."]}, "run_times": {"this_property": ["r²SCAN single point with band energies (10 atoms, 256 k-points, bands at 56 k-points): 21 s on 4 vCPUs (AMD EPYC).", "r²SCAN single point with band energies, 4 runs (10 atoms, 256 k-points): from 17 s (bands at 320 k-points) to 45 s (bands at 135 k-points) on 16 vCPUs, summing to 96 s.", "BoltzTraP2, band interpolation and Boltzmann transport, 3 runs (10 atoms, 8 bands): from 5 s (56 irreducible k-points) to 6 s (135 irreducible k-points) on 4 vCPUs (AMD EPYC), summing to 16 s.", "Together these used 28 vCPU-minutes."]}}